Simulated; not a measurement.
{"series": "HI* + O* → OH* + I* on Mo(110)", "what_changes": "the layer that covers the face", "about": "These values are gathered from the members' own records, and the series may have further members that aren't given here. A pair of members is compared in the methods that have both. The methods disagree on it if two put it in opposite orders, each by more than any stated margin, and it's otherwise too close to tell if one is within that margin. Signs are counted likewise. A percentage is null where the mean size is within the margin. Agreement between methods doesn't show that they're right.", "quantities": [{"quantity": "the top above the reactants, in eV", "methods_and_checks": ["Plane-wave PAW DFT. rev-vdW-DF2 made the structures and vibrations, from starts that learned potentials proposed, and r²SCAN+rVV10, optB88-vdW and RPBE are single points on those structures. optB88-vdW is close kin to rev-vdW-DF2, so their agreement shows little. RPBE has no dispersion, so it binds large fragments too weakly, to the slab and to each other. A star marks what is adsorbed. Energies are electronic, with no zero-point energy unless they say so. PET-MAD ran with D3 dispersion. A covered cell keeps its whole layer, and no barrier to getting through that is counted. Against 15 barriers of small molecules on Ru, Rh, Ir and NiAl, derived from measurements (three are those of functionals that match molecular beams, one of them RPBE), the mean absolute error was 0.41 eV (46% of the mean size) in rev-vdW-DF2, 0.50 (55%) in r²SCAN+rVV10, 0.35 (39%) in optB88-vdW and 0.16 (18%) in RPBE. On average rev-vdW-DF2 put the 7 from the gas 0.56 eV (77%) too low, the 5 splittings on the surface 0.29 eV (31%) too low and the 3 recombinations 0.28 eV (22%) too high. In rev-vdW-DF2, 29 differences between them of over 0.2 eV (0.87 on average) were 58% off, and 86% had the right sign. So rev-vdW-DF2 missed our pass mark (0.2 eV and 25%, with differences under 50% off and 85% right in sign). RPBE met it. Trends between faces are barely tested. No measured case had a halogen, a precursor or a large ligand, or was on Mo or a silicide. That check is of clean faces. Among spectators only two values were checked, water's binding among O on Ru and CO's barrier to burning among O on Rh (with 0.44 of a layer, against the measured 0.5), and the mean absolute error was 0.18 eV (20% of the mean size) in rev-vdW-DF2, 0.33 (37%) in r²SCAN+rVV10, 0.18 (21%) in optB88-vdW and 0.27 (30%) in RPBE. These are too few for a pass."], "members": [{"member": "none", "rev-vdW-DF2": 0.1, "r²SCAN+rVV10": 0.1, "optB88-vdW": 0.12, "RPBE": 0.18}, {"member": "O*, 12 in the cell, or 10.7 a nm²", "note": "Its own record lists doubts. ", "r²SCAN+rVV10": 0.71, "optB88-vdW": 0.66, "RPBE": 0.99}]}]}